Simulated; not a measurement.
{"formula": "KMnF3", "space_group": "Pm-3m", "property": "relaxed structure and ground state", "method": {"name": "LAK", "program": "VASP 6.6.1", "in_general": "The crystal is relaxed with density functional theory in VASP, a plane-wave PAW code, using LAK, a meta-GGA functional, with spin. DFT starts from a learned potential's guess (PET-MAD or PET-OMat) where that lies near the starting structure, and from the starting structure too where the guess goes far. A few collinear magnetic orders are tried wherever a moment survives, and the relaxation keeps the starting symmetry unless such an order lowers it. All this is at 0 K, for perfectly ordered crystals, without zero-point energy, spin–orbit coupling, a Hubbard U or long-range dispersion forces. VASP gives the energies, forces and stresses, and our own optimiser moves the atoms and the cell, with the stress corrected for the finite cutoff.", "as_run": ["These runs have the setting PREC = Accurate, and the elements' have PREC = Normal."]}, "structure": {"cell": {"a": 4.192}, "sites": [["K", "1a", 0, 0, 0], ["Mn", "1b", 0.5, 0.5, 0.5], ["F", "3c", 0, 0.5, 0.5]], "relaxed_in": "LAK", "starting_structure": "a measured one from the Crystallography Open Database", "before_relaxation": {"space_group": "Pm-3m", "cell": {"a": 4.189}, "sites": [["K", "1a", 0, 0, 0], ["Mn", "1b", 0.5, 0.5, 0.5], ["F", "3c", 0, 0.5, 0.5]]}}, "values": {"volume_Å3_per_atom": 14.73, "density_g_per_cm3": 3.4, "formation_energy_eV_per_atom": -3.165, "band_gap_eV": 3.25, "least_direct_gap_eV": 3.35, "magnetic_order": "antiferromagnetic", "net_spin_moment_μB_per_formula_unit": 0.0, "largest_atomic_spin_moment_μB": 4.21}, "measured": ["Measured at 298 K: a = 4.189 Å (Ivanov et al., Acta Crystallographica B, 2004; COD 2102562). The relaxed volume is 0.2% larger."], "notes_on_the_results": {"notes": ["Relaxed KMnF₃: space group Pm-3m, 5 atoms in the primitive cell, 14.73 Å³ per atom, 3.40 g/cm³", "Neighbours: K has 12 F at 2.96 Å [KF₁₂ cuboctahedron]. Mn has 6 F at 2.10 Å [MnF₆ octahedron]. F has 2 Mn at 2.10 Å (180° apart) and 4 K at 2.96 Å. The shortest K–Mn distance is 3.63 Å.", "Formation energy: −3.165 eV per atom, from bcc K (space group Im-3m), antiferromagnetic δ-Mn (space group Im-3m, not its usual form) and F₂ molecules.", "Magnetism: antiferromagnetic, with no net moment. Spins are opposed in all of the Mn–Mn pairs at 4.19 Å and in none at 5.93 Å. The spins form alternating (111) layers, 2.4 Å apart. The pairs that F bridges at over 140° are Mn–F–Mn at 4.19 Å (180°), all opposed. The moments within atomic spheres, whose radii are about 0.4 of each atom's shortest bond and so grow with it, are Mn ±4.21 μB.", "This is the lowest state found from four collinear starts. On the structure relaxed from parallel spins, rougher runs with fewer k-points give the states these energies in meV per Mn, by the share of Mn–Mn pairs that are opposed: this order (all at 4.19 Å), −53; 2/3 at 4.19 Å, −37; 1/3 at 4.19 Å, −20; parallel, 0. With the full k-points, and relaxed only where that promised a gain, this state lies 57 meV per Mn below parallel spins. This order promised next to none, so its structure is the one to which the parallel start relaxed.", "Band gap (LAK): 3.25 eV, indirect. The least direct gap is 3.35 eV. That is in the zone of the magnetic cell, which is twice as large as the crystal's primitive cell and folds its bands.", "These runs have the setting PREC = Accurate, and the elements' have PREC = Normal."]}, "run_times": {"this_calculation": ["VASP, LAK single point, 9 runs (spin-polarised): from 67 s (5 atoms, 54 k-points, light settings) to 7.2 min (10 atoms, 5×5×5 k-mesh) on 4 vCPUs, summing to 27 min.", "The learned potential PET-OMat, finite-difference Hessian to precondition DFT's relaxation (5 atoms): 9 s on 4 vCPUs (AMD EPYC).", "VASP, LAK relaxation (5 atoms, 54 k-points, spin-polarised, 2 steps): 3.0 min on 4 vCPUs (AMD EPYC).", "VASP, LAK single point with band energies (10 atoms, 5×5×5 k-mesh, bands at 45 k-points, spin-polarised): 23 min on 4 vCPUs (AMD EPYC).", "Together these used 3.6 vCPU-hours."]}}